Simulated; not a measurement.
{"formula": "La3TiO6", "space_group": "Cmc2_1", "property": "piezoelectric response", "method": {"name": "r²SCAN+U (U = 1.4 eV on Ti), from the Berry phases and stresses of strained cells, the Born charges and the vibrations at Γ, at 0 K", "program": "dft", "known_error": "In our tests of r²SCAN on three crystals like wurtzite, d₃₃ was 2 to 20% from the measured one, and a soft crystal's coefficients, or those whose electrons' and atoms' parts largely cancel, can be much further off; none of those tests was on a magnet."}, "notes": ["The remaining notes are on the crystal's structure and ground state.", "r²SCAN+U can choose the wrong magnetic order, or give one to a crystal that really has none.", "A U can give moments to a compound with one d electron that really has none, as it does the metal SrVO₃, and VO₂, whose ions really pair."], "caution": "The crystal's structure or ground state is in some doubt; see the notes after the results.", "structure": {"cell": {"a": 9.491, "b": 11.822, "c": 5.757}, "sites": [["La", "4a", 0, 0.1045, 0], ["La", "8b", 0.1947, 0.3925, 0.0385], ["Ti", "4a", 0, 0.308, 0.5735], ["O", "4a", 0, 0.2818, 0.2435], ["O", "4a", 0, 0.4488, 0.7486], ["O", "8b", 0.1579, 0.2435, 0.7395], ["O", "8b", 0.1586, 0.0115, 0.2719]], "relaxed_in": "r²SCAN+U (U = 1.4 eV on Ti)", "starting_structure": "a calculated one from the Alexandria database"}, "values": {"largest_longitudinal_e_C_per_m2": null, "largest_longitudinal_d_pC_per_N": null, "largest_shear_d_pC_per_N": null, "size_of_hydrostatic_d_pC_per_N": null, "largest_longitudinal_g_mV_m_per_N": null, "largest_thickness_coupling_k2_percent": null, "largest_shear_thickness_coupling_k2_percent": null, "largest_clamped_film_e31f_C_per_m2": null, "largest_harvesting_figure_GPa": null, "e_C_per_m2": null, "d_pC_per_N": null}, "ground_state": {"method": "r²SCAN+U", "program": "dft", "energy_above_hull_meV_per_atom": 75, "magnetic_order": "ferromagnetic", "kind_of_order_is_decided_in_this_method": false}, "notes_on_the_results": {"notes": ["No reliable coefficients were found. A vibration at Γ is imaginary, at 63i cm⁻¹, so in r²SCAN+U the crystal would distort, unless zero-point motion or heat holds it. The response to a strain is given only at a minimum. That vibration's kinetic energy is 63% La, 25% Ti and 12% O. Moving the atoms along the vibration at 63i cm⁻¹ would lower the space group to Cc.", "The remaining notes are on the crystal's structure and ground state.", "The magnetic order is undecided, since the lowest states are too close to rank with confidence.", "The gap depends on the order: in r²SCAN+U and on the same k-points, another state, with opposed spins and no net moment, has a gap that is 0.06 eV wider."]}, "run_times": {"this_property": ["r²SCAN+U finite-difference Γ-point phonons with their ground state (20 atoms, 80 k-points, spin-polarised): 31 min on 16 vCPUs (AMD EPYC).", "r²SCAN+U single point with Berry-phase polarisation, 35 runs (20 atoms, 175 k-points, spin-polarised): 2.1 to 6.6 min each on 16 vCPUs (AMD EPYC), summing to 2.4 h.", "HSE06 single point (20 atoms, 32 k-points, spin-polarised): 7.3 min on 16 vCPUs (AMD EPYC).", "HSE06 DFPT permittivity and Born charges with their ground state (20 atoms, 32 k-points, spin-polarised): 37 min on 32 vCPUs (AMD EPYC).", "Together these used 69 vCPU-hours."]}}